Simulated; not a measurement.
{"formula": "Mg2Zn3Ga8", "space_group": "C2/m", "property": "Bader charges", "method": {"name": "r²SCAN, with Bader's analysis of the density", "program": "our DFT code", "known_error": "In our tests on over 100 crystals, our DFT code's and VASP's mean charges of an element differed by 0.01 e in the median, and by about 0.3 e at most, in perchlorates, where our DFT code's match a calculation with all the electrons."}, "notes": ["Sites are numbered by element in the order of the structure's list, and are given only where an element's atoms differ by 0.05 e or more.", "A Bader charge is not an oxidation state: in a salt it's usually smaller, and in an alloy it also counts how the atoms share the space.", "Our own script averages the atoms' charges, and gives any maximum of the density on a bond between two like atoms of a non-metal or metalloid to those atoms.", "Electrons between the atoms, as in an electride, count as an atom's unless the density has a maximum there."], "structure": {"cell": {"a": 8.445, "b": 8.765, "c": 7.267, "beta": 117.04}, "sites": [["Mg", "4i", 0.2848, 0, 0.8211], ["Zn", "2a", 0, 0, 0], ["Zn", "4h", 0, 0.2256, 0.5], ["Ga", "4i", 0.1487, 0, 0.391], ["Ga", "4i", 0.4062, 0, 0.2965], ["Ga", "8j", 0.0816, 0.2527, 0.8847]], "relaxed_in": "r²SCAN", "starting_structure": "a calculated one from the Alexandria database"}, "values": {"mean_charges_e": {"Mg": 1.56, "Zn": -0.06, "Ga": -0.37}, "charges_of_unlike_sites_e": {"Zn1": -0.1, "Zn2": -0.03, "Ga1": -0.29, "Ga2": -0.27, "Ga3": -0.46}, "mean_basin_volumes_Å3": {"Mg": 7.1, "Zn": 17.9, "Ga": 21.4}}, "ground_state": {"method": "r²SCAN", "program": "our DFT code", "energy_above_hull_meV_per_atom": 81, "magnetic_order": "none"}, "run_times": {"this_property": ["Our DFT code, r²SCAN single point with Bader charges (13 atoms, 360 k-points): 21 s on 16 vCPUs (AMD EPYC)."]}}